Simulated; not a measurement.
{"formula": "K2Mo3As4O20", "space_group": "C2/c", "property": "effective masses", "method": {"name": "r²SCAN without spin–orbit coupling or phonons, as the bare bands' conductivity masses, averaged over each edge's carriers at 300 K", "program": "The DFT code and BoltzTraP2 26.3.1"}, "notes": ["A carrier's mass is the harmonic mean over directions.", "The distance to the next band is the least at one k-point, among the states within 0.1 eV of the edge.", "A density-of-states mass gives the effective density of states at 300 K, and can lie under the conductivity mass where a band isn't parabolic.", "Values are capped at 50 mₑ. A heavier mass is only rough, and the interpolation's noise can make it far too light.", "Coordinates of k are in the reciprocal axes of the conventional cell.", "The remaining notes are on the crystal's structure and ground state.", "In a wide-gap oxide of Ti, V, Nb, Ta, Mo or W, the gap in r²SCAN is typically 0 to 15% below the measured edge of absorption, by our tests."], "caution": "Some of these results are doubtful; see the notes after them.", "structure": {"cell": {"a": 17.553, "b": 8.928, "c": 12.042, "beta": 112.94}, "sites": [["K", "8f", 0.0974, 0.25, 0.1041], ["Mo", "4e", 0, 0.9249, 0.25], ["Mo", "8f", 0.1674, 0.4982, 0.8609], ["As", "8f", 0.1407, 0.1524, 0.4611], ["As", "8f", 0.1814, 0.1563, 0.7321], ["O", "8f", 0.0337, 0.1944, 0.8686], ["O", "8f", 0.042, 0.1155, 0.3756], ["O", "8f", 0.0796, 0.4905, 0.2351], ["O", "8f", 0.1092, 0.0322, 0.7361], ["O", "8f", 0.1337, 0.4623, 0.9719], ["O", "8f", 0.1382, 0.2436, 0.5911], ["O", "8f", 0.1786, 0.2769, 0.3903], ["O", "8f", 0.2005, 0.0028, 0.5115], ["O", "8f", 0.2003, 0.2913, 0.8362], ["O", "8f", 0.2314, 0.4319, 0.244]], "relaxed_in": "r²SCAN", "starting_structure": "a measured one from the Crystallography Open Database"}, "values": {"electron_mass_mₑ": 5.9, "electron_masses_by_direction_mₑ": {"along b": 3.6, "at 10° from the normal to the bc plane": 5.9, "at 10° from c": 16}, "electron_density_of_states_mass_mₑ": 5.9, "effective_density_of_conduction_states_at_300_K_per_cm3": 3.6e+20, "conduction_bottom_at": "near k = (0.59, 0, −0.65)", "distance_to_the_next_conduction_band_eV": 0.0, "hole_mass_mₑ": 26, "hole_masses_by_direction_mₑ": {"at 6° from c": 12, "at 6° from the normal to the bc plane": 41, "along b": "over 50"}, "hole_density_of_states_mass_mₑ": 12, "effective_density_of_valence_states_at_300_K_per_cm3": 1.1e+21, "valence_top_at": "zone-boundary point k = (1, 0, 0)", "distance_to_the_next_valence_band_eV": 0.0}, "ground_state": {"method": "r²SCAN", "program": "dft", "energy_above_hull_meV_per_atom": 7, "magnetic_order": "none"}, "notes_on_the_results": {"notes": ["Holes, whose edge lies at the zone-boundary point k = (1, 0, 0): 11.7 mₑ at 6° from c, 40.6 at 6° from the normal to the bc plane and 160 along b, with a harmonic mean of 25.9. Their density-of-states mass, with all bands and valleys, is 12.4 mₑ. At the edge's own wavevector, the next band lies 0.10 eV lower. Among the states within 0.1 eV of the edge, that vertical distance falls to zero."], "on_the_method": {"known_error": "We have no test on bands as narrow as its electrons' and holes', whose masses depend strongly on the functional, and whose real carriers often hop as small polarons."}}, "run_times": {"this_property": ["r²SCAN single point with band energies, 6 runs (58 atoms, 15 k-points): from 6 s (bands at 1 k-point) to 6.0 min (bands at 320 k-points) on 16 vCPUs, summing to 11 min.", "BoltzTraP2, band interpolation and Boltzmann transport (58 atoms, 15 bands, 157 irreducible k-points): 4 s on 4 vCPUs (Intel Xeon).", "Together these used 2.9 vCPU-hours."]}}